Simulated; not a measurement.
{"series": "The residual resistivity of amorphous Ru–W–C with about 40 at.% C", "what_changes": "the share of W, in place of Ru", "about": "These values are gathered from the members' own records, and the series may have further members that aren't given here. A pair of members is compared in the methods that have both. The methods disagree on it if two put it in opposite orders, each by more than any stated margin, and it's otherwise too close to tell if one is within that margin. Signs are counted likewise. A percentage is null where the mean size is within the margin. Agreement between methods doesn't show that they're right.", "quantities": [{"quantity": "the residual resistivity, in µΩ·cm", "methods_and_checks": ["The Kubo–Greenwood formula on plane-wave DFT in VASP, with our own extrapolation from an added scattering rate η to none, in three glasses of about 140 atoms that a learned potential quenched, with their atoms at rest after relaxations by a learned potential and then PBEsol. The cells' scatter leaves a value unsure by several per cent or more, in all the methods alike, so close members' order is unsure. We haven't tested the size of the glass's cell, or the speed of its quench. This method missed its lab check on glasses. r²SCAN (or PBEsol, for one with moments) was off by a factor of 1.5 on average, where our limit for passing is 1.35, against the measured resistivities of 14 amorphous alloys of transition metals with Si, Al or N. It was too low for 12 of them, and sevenfold too low for the richest in Si. It also put two of Ti with Si in the wrong order, among three pairs that differ only in composition. All were of two elements, only one had N, and none had Cu, Ru, Rh, Ir, B, C, O or two transition metals."], "members": [{"member": "12.1 at.% W", "note": "Up to 17 of a cell's light atoms ended within 1.6 Å of another, and so are bonded to each other.", "r²SCAN": 168.0, "PBEsol": 162.0, "LDA": 161.0}, {"member": "24.3 at.% W", "note": "Up to 16 of a cell's light atoms ended within 1.6 Å of another, and so are bonded to each other. A relaxation stopped early, with forces of up to 0.09 eV/Å and pressures of up to 0.1 GPa.", "r²SCAN": 188.0, "PBEsol": 181.0, "LDA": 180.0}, {"member": "35.7 at.% W", "note": "Up to 13 of a cell's light atoms ended within 1.6 Å of another, and so are bonded to each other. A relaxation stopped early, with forces of up to 0.22 eV/Å and pressures of up to 0.4 GPa.", "r²SCAN": 178.0, "PBEsol": 170.0, "LDA": 169.0}], "agreement": {"margin": 10.0, "all methods": {"on_each_member's_sign": {"agree": 3, "disagree": 0}, "on_each_pair's_order": {"agree": 1, "disagree": 0, "too_close_to_tell": 2}}, "PBEsol against r²SCAN": {"on_each_member's_sign": {"agree": 3, "disagree": 0}, "on_each_pair's_order": {"agree": 1, "disagree": 0, "too_close_to_tell": 2}, "mean_difference": -7.0, "mean_absolute_difference_as_percent_of_the_mean_size": 3.9, "mean_absolute_difference_in_changes_between_members_as_percent_of_their_mean_size": 10.0}, "LDA against r²SCAN": {"on_each_member's_sign": {"agree": 3, "disagree": 0}, "on_each_pair's_order": {"agree": 1, "disagree": 0, "too_close_to_tell": 2}, "mean_difference": -8.0, "mean_absolute_difference_as_percent_of_the_mean_size": 4.5, "mean_absolute_difference_in_changes_between_members_as_percent_of_their_mean_size": 10.0}}}]}